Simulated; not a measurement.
{"formula": "Ga7AlAs8", "space_group": "F-43m", "property": "a dopant's or impurity's charge states, levels and formation energy", "of": {"defect": "In on Ga's site", "site": ["Ga", "24g", 0.0002, 0.25, 0.25]}, "series": ["Guests on Ga's site in Ga7AlAs8 (F-43m)", "In on Ga's site in different crystals"], "results": {"r²SCAN": {"method": {"name": "r²SCAN supercell at one k-point, searched from several starting structures in PBEsol, corrected for its size, and set against HSE06's band edges, with the energies of the states that are stable or nearly so from a larger supercell of 128 atoms at four k-points", "program": "VASP 6.6.1 for the supercells and the alignment of the band edges, and our DFT code for the host's permittivities, gap in HSE06 and competing phases, with our own scripts for the search, the relaxations and the size correction", "known_error": "As it's run here, against 16 measured levels of s and p elements on a site (12 in Si or Ge), this method was 0.09 eV off on average, or 7% of the gap (34% at worst), where guessing mid-gap is 31% off. That passed our mark. It gave no value for 2 more. The tests of the method as it's run here weren't blind: the calculation, and our rules for which values count, were refined after results on those cases had been seen, though nothing was fitted to them. Formation energies were checked only for 8 interstitial 3d metals in Si, and were 0.43 eV (16%) from measured ones on average, and mostly too low.", "formation_energies": "They are VASP's, all shifted by under 0.01 eV, which is our DFT code's difference from it on single points at a charge of 0, each with its own elements. That is because VASP's PAW files here are lighter."}, "values": {"host_band_gap_in_HSE06_eV": 1.48, "stable_charges": [0], "transition_levels": [], "formation_energy_with_fermi_level_at_valence_band_top_eV": {"0": 0.17}, "formation_energy_with_fermi_level_in_mid_gap_eV": 0.17, "growth_for_these_energies": {"favours_the_defect": "most", "chemical_potentials_from_elements_at_0_K_eV": {"In": 0.0, "Ga": -0.13}, "in_equilibrium_with": ["solid InAs from the Materials Project", "solid GaAs from the Materials Project"]}}, "bader_charges": {"method": "Bader's partition of r²SCAN's density in our DFT code, on VASP's structures and spins, in units of e. They are usually much smaller than formal charges.", "by_the_cell's_charge": {"0": {"guest": 0.83, "atom_that_it_replaces": 0.77, "nearest_neighbours": [{"element": "As", "count": 4, "mean_charge": -0.97, "in_the_perfect_crystal": -0.94}]}}}, "second_code": {"method": "Our DFT code repeated the stable states in r²SCAN as single points on VASP's structures and spins, with its own PAW files and its own energies of the elements. It then searched each for a lower electronic state, with the spin free and the atoms held. The structures, the band edges, any change in a larger supercell and any hydrogen-like estimate are taken from the first calculation, so those aren't checked.", "formation_energy_from_the_elements_in_mid_gap": {"VASP_eV": 0.3, "dft_eV": 0.3, "difference_as_percent": 0.0}, "search_by_charge": {"0": "It found no state more than 0.05 eV lower."}}}, "HSE06": {"method": {"name": "HSE06 supercell at one k-point, with the atoms relaxed from where r²SCAN left them after a search in PBEsol, and corrected for its size, with r²SCAN's changes of energy in a larger supercell of 128 atoms at four k-points", "program": "Our DFT code, after the semilocal runs in VASP 6.6.1, with our own scripts for the search, the relaxations and the size correction", "known_error": "As it's run here, against 18 measured levels of s and p elements on a site (13 in Si or Ge), this method was 0.08 eV off on average, or 9% of the gap (36% at worst), and mostly too high, where guessing mid-gap is 32% off. That passed our mark. The tests of the method as it's run here weren't blind: the calculation, and our rules for which values count, were refined after results on those cases had been seen, though nothing was fitted to them."}, "values": {"host_band_gap_eV": 1.48, "stable_charges": [0], "transition_levels": []}}, "DD-RSH-CAM": {"method": {"name": "DD-RSH-CAM supercell at one k-point, with the atoms relaxed from where r²SCAN left them after a search in PBEsol, and corrected for its size, with r²SCAN's changes of energy in a larger supercell of 128 atoms at four k-points", "program": "Our DFT code, after the semilocal runs in VASP 6.6.1, with our own scripts for the search, the relaxations and the size correction", "known_error": "As it's run here, against 16 measured levels of s and p elements on a site (13 in Si or Ge), this method was 0.10 eV off on average, or 10% of the gap (42% at worst), and mostly too high, where guessing mid-gap is 31% off. That passed our mark. It gave no value for 2 more. The tests of the method as it's run here weren't blind: the calculation, and our rules for which values count, were refined after results on those cases had been seen, though nothing was fitted to them."}, "values": {"host_band_gap_eV": 1.71, "stable_charges": [0], "transition_levels": []}}}, "agreement": "The functionals r²SCAN, HSE06 and DD-RSH-CAM agree that this defect stays neutral, with no donor or acceptor level. These results aren't independent: the hybrids start from r²SCAN's structures and spins, or from each other's, and try no other charge, and r²SCAN takes HSE06's band edges.", "formation_energy_from_the_elements_in_mid_gap": {"about": "The guest comes from its element at 0 K, and any atom that it replaces returns to its own, so no compound limits their chemical potentials. The Fermi level is in the middle of HSE06's gap, and each method has its own lowest charge there. The elements have r²SCAN's structures and magnetic orders in each method, but for weak moments and moves worth under 0.05 eV, and any change that r²SCAN found in a larger supercell is added in each. Unless it's noted otherwise, the r²SCAN and rev-vdW-DF2 values are VASP's, shifted by our DFT code's difference from it on single points in r²SCAN. The HSE06 value comes from the same code and supercells as its levels, with no dispersion forces. The rev-vdW-DF2 value comes from single points in VASP on r²SCAN's structures and spins, at each charge within 0.5 eV of the lowest in r²SCAN. HSE06's and rev-vdW-DF2's formation energies haven't been checked against measurements.", "r²SCAN": {"program": "VASP, shifted towards our DFT code", "charge": 0, "energy_eV": 0.3}, "HSE06": {"program": "our DFT code", "charge": 0, "energy_eV": 0.4, "by_charge_with_fermi_level_at_valence_band_top_eV": {"0": 0.4}}, "rev-vdW-DF2": {"program": "VASP, shifted towards our DFT code", "charge": 0, "energy_eV": 0.5}, "agreement": {"on_the_sign": "they agree", "spread_eV": 0.2, "spread_as_percent_of_the_mean_size": 50}}, "explaining_quantities": {"about": "These are for the first supercell, and the charges that came out stable, except those whose energy is only an estimate. Each functional relaxes from the last one's structure, and stops once it's predicted to gain under 8 meV more (16 in r²SCAN, after its first step), so distances may be a few hundredths of an Å off its own minimum, or still the last one's. One k-point can split bonds that should be equal, by as much as 6% for a soft centre in a narrow gap, and so a splitting of that size doesn't show a real distortion. A guest's move off its site may be false too. Orbitals are Kohn–Sham ones at the supercell's one k-point, which misses the band edges, and count from that functional's own valence-band top with no correction for the cell's charge, so they aren't transition levels. The nearest atoms needn't all be bonded.", "host_band_edges_on_r²SCAN's_structure_with_the_mean_potentials_aligned": {"r²SCAN": {"valence_band_top_eV": 0.0, "conduction_band_bottom_eV": 1.06}, "HSE06": {"valence_band_top_eV": -0.17, "conduction_band_bottom_eV": 1.31}}, "host_static_permittivity_in_r²SCAN_principal_values": [13.1, 13.1, 13.1], "r²SCAN": {"moments_and_shares": "within VASP's atomic spheres", "nearest_atoms_of_the_replaced_atom_Å": {"As": [2.45, 2.46, 2.46, 2.46]}, "by_charge": {"0": {"no_atom_moved_in_this_functional": true, "nearest_atoms_Å": {"As": [2.6, 2.6, 2.6, 2.6]}, "guest_off_its_site_Å": 0.02, "largest_move_of_a_host_atom_Å": 0.16, "the_cell's_moment_μB": 0, "highest_filled_orbital": {"eV": -0.19, "percent_on_the_guest": 2}, "lowest_empty_orbital": {"eV": 1.58, "percent_on_the_guest": 1}}}}, "HSE06": {"moments_and_shares": "Hirshfeld's and Voronoi's, in our DFT code", "nearest_atoms_of_the_replaced_atom_Å": {"As": [2.45, 2.46, 2.46, 2.46]}, "by_charge": {"0": {"nearest_atoms_Å": {"As": [2.58, 2.58, 2.58, 2.58]}, "guest_off_its_site_Å": 0.02, "largest_move_of_a_host_atom_Å": 0.14, "the_cell's_moment_μB": 0, "highest_filled_orbital": {"eV": -0.21, "percent_on_the_guest": 1}, "lowest_empty_orbital": {"eV": 2.0, "percent_on_the_guest": 1}}}}, "DD-RSH-CAM": {"moments_and_shares": "Hirshfeld's and Voronoi's, in our DFT code", "nearest_atoms_of_the_replaced_atom_Å": {"As": [2.46, 2.46, 2.46, 2.46]}, "by_charge": {"0": {"nearest_atoms_Å": {"As": [2.58, 2.58, 2.58, 2.58]}, "guest_off_its_site_Å": 0.02, "largest_move_of_a_host_atom_Å": 0.14, "the_cell's_moment_μB": 0, "highest_filled_orbital": {"eV": -0.21, "percent_on_the_guest": 1}, "lowest_empty_orbital": {"eV": 2.11, "percent_on_the_guest": 1}}}}}, "structure": {"host": {"relaxed_in": "r²SCAN", "relaxed_by": "our DFT code", "cell": {"a": 11.34}, "sites": [["Ga", "4a", 0, 0, 0], ["Ga", "24g", 0.0002, 0.25, 0.25], ["Al", "4b", 0.5, 0.5, 0.5], ["As", "16e", 0.3751, 0.3751, 0.3751], ["As", "16e", 0.875, 0.875, 0.875]], "starting_structure": "an ordered model of a disordered alloy, made by putting other elements into a structure from the Materials Project or the Crystallography Open Database and relaxing it with the learned potential PET-OMat"}, "defect_in_r²SCAN": {"supercell_vectors_Å": [[0.0, 11.34, 0.0], [-11.34, 0.0, 0.0], [0.0, 0.0, 11.34]], "the_16_nearest_atoms_from_the_guest_by_charge_Å": {"0": [["As", 1.5, 1.5, -1.5], ["As", -1.51, 1.48, 1.5], ["As", -1.51, -1.5, -1.48], ["As", 1.47, -1.52, 1.51], ["Al", -0.02, 2.84, -2.84], ["Ga", 2.85, 2.85, 0.01], ["Ga", 2.85, -0.02, -2.85], ["Ga", 2.84, -0.01, 2.86], ["Ga", 2.84, -2.87, 0.01], ["Ga", -0.02, -2.87, -2.85], ["Ga", -0.02, 2.85, 2.87], ["Ga", -2.88, 2.85, 0.02], ["Ga", -2.88, -0.02, -2.85], ["Ga", -2.87, -2.87, 0.01], ["Ga", -2.87, -0.01, 2.87], ["Al", -0.03, -2.87, 2.87]]}}}, "notes": {"on all the methods": ["Charges from +2 to −2 were calculated, in a supercell of 64 atoms whose images lie 11.3 Å apart. There, at one mean-value k-point, away from Γ, VASP relaxed 39 defect structures with PBEsol, and then, with r²SCAN, the best at each charge that the defect held. A relaxation stops, often at its first step in the second functional, once it is predicted to gain under 4 meV more in the first or 8 meV in the second (16 after its first step), and that gain is counted. One that runs out of steps may have up to 50 meV left. The size correction (after Kumagai and Oba) uses a static permittivity of 13.1. Of the structures in PBEsol, 4 began from random distortions on the reported site, at a charge of 0. Where PBEsol left other forms near the best there, the lowest few were relaxed in r²SCAN too. That stage found no clearly lower state that is counted. Each of two sites of Ga had its own search through the charges. The numbers here are for the site Ga2, on which the defect costs least in r²SCAN, to within 0.1 eV, in mid-gap.", "The levels on the other site are only for information, and are from r²SCAN's energies in the first supercell, counted from HSE06's valence-band top. On Ga1 it costs 0.02 eV more in mid-gap, and has no level in the gap.", "An electron that might trap itself beside it wasn't sought.", "Only the nearest neighbours are listed, so longer bonds may be left out.", "An element's sites are numbered in the order in which the structure lists them.", "Every value leaves out spin–orbit coupling, which in r²SCAN narrows the host's gap by 0.10 eV (10%).", "The host was relaxed with its symmetry kept. On a coarser k-mesh that both codes took, VASP's gap with the supercell's PAW files differs from our DFT code's in HSE06 by −0.015 eV (−1.0%), and in DD-RSH-CAM by −0.066 eV (−3.8%). The conduction-band bottom is set by our DFT code's gap, so depths below it from VASP's cells would change by as much against VASP's own.", "DD-RSH-CAM's share of exact exchange comes from the electronic permittivity in r²SCAN, and wasn't made self-consistent. Fitted to the screening in the random-phase approximation on r²SCAN's bands, its inverse range is 1.20 Å⁻¹.", "The search can still miss a lower structure. In 91 settled defects of a random sample, twelve further random starting structures at each charge that they held lowered the least energy at some Fermi level by over 0.1 eV in 11, in r²SCAN's first supercell. The median of those falls was 0.4 eV (17% of the gap), and the largest 1.9 eV. Counting unstable charges too, 27 of 424 states fell by over 0.1 eV. This record's values include no such further random structures.", "To scale any error here, 0.1 eV is 6.7% of this crystal's gap in HSE06. The tests and other runs of ours that the methods' notes cite mostly used earlier builds of the programs."], "on r²SCAN": ["Aligned by the mean electrostatic potential, HSE06's valence-band top lies 0.17 eV below r²SCAN's, and its conduction-band bottom 0.25 eV above r²SCAN's, whose gap is 1.06 eV with the supercell's settings. Unless it is said below, a deep level stays put while those edges move, so its depth changes by that edge's shift.", "With r²SCAN, VASP also relaxed the states that are stable or nearly so in a larger supercell, of 128 atoms whose images lie 16.0 Å apart, and corrected them likewise. That changed their energies by 0.00 eV at 0. In that cell they and the perfect crystal were last relaxed with four k-points in place of one, which by itself changed their energies by up to 0.01 eV. The results include those changes, while the structures are the first cell's. Any other charge takes the change of the nearest one that was repeated. Counting from the valence-band top, the first cell alone gave no level in the gap.", "The defect is neutral at every Fermi level, with no level in the gap.", "At a charge of 0, it has 4 As at 2.60 Å, where Ga had 4 As at 2.46 Å.", "These energies put the crystal 2 meV per atom above its competing phases of other formulas, which is within the functional's error, so it is taken as level with them, which narrows the chemical potentials' range or fixes them.", "The chemical potentials rest on energies at 0 K in r²SCAN, by our DFT code, of the elements, the host and any competing phases, each relaxed within its symmetry and searched for lower magnetic states in small cells. Those phases were picked from lists of known and predicted crystals by earlier calculations and learned potentials' estimates, so one may have been missed. Unmeasured cells that seem to be only the host with a little of the guest weren't counted.", "The formation energy depends only on the difference between the two chemical potentials, and other pairs may give the same."], "on HSE06": ["Our DFT code then relaxed the perfect cell and one of the defect's structures in HSE06, on the same lattice. The perfect cell's atoms hardly moved. The valence-band top and the gap of 1.48 eV are HSE06's by our DFT code for the crystal's own cell, whose atoms were relaxed likewise, but on a k-mesh and with its symmetry kept. That hardly changed the gap.", "At each structure's end our DFT code searched for a lower electronic state, with the net spin free. The atoms were held in that search, so it can miss a state that is lower only once they have moved. For the states that count it found none more than 0.03 eV lower.", "With r²SCAN, VASP also relaxed the states that are stable or nearly so in a larger supercell, of 128 atoms whose images lie 16.0 Å apart, and corrected them likewise. That changed their energies by 0.00 eV at 0. In that cell they and the perfect crystal were last relaxed with four k-points in place of one, which by itself changed their energies by up to 0.01 eV. HSE06 wasn't run in that cell, and its energies at those charges are given the same changes. Any other charge takes the change of the nearest one that was repeated.", "The defect is neutral at every Fermi level, with no level found in the gap. No positive state was found to be stable in the gap. No negative state was found to be stable in the gap.", "Counting from the valence-band top, the study from r²SCAN's energies, in the same gap, has no level in the gap.", "At a charge of 0, it has 4 As at 2.58 Å, where Ga had 4 As at 2.46 Å.", "The defect's own relaxation in HSE06 gained 0.00 eV at 0."], "on DD-RSH-CAM": ["Our DFT code then relaxed the perfect cell and one of the defect's structures in DD-RSH-CAM, on the same lattice. The perfect cell's atoms moved by up to 0.01 Å, which gained 0.00 eV, and the defect's structures were given the same moves beforehand. The valence-band top and the gap of 1.71 eV are DD-RSH-CAM's by our DFT code for the crystal's own cell, whose atoms were relaxed likewise, but on a k-mesh and with its symmetry kept. That hardly changed the gap. DD-RSH-CAM's share of exact exchange falls from 100% at short range to 9% at long range, which is the inverse of the crystal's electronic permittivity, and is half way between at 0.4 Å.", "At each structure's end our DFT code searched for a lower electronic state, with the net spin free. The atoms were held in that search, so it can miss a state that is lower only once they have moved. For the states that count it found none more than 0.03 eV lower.", "With r²SCAN, VASP also relaxed the states that are stable or nearly so in a larger supercell, of 128 atoms whose images lie 16.0 Å apart, and corrected them likewise. That changed their energies by 0.00 eV at 0. In that cell they and the perfect crystal were last relaxed with four k-points in place of one, which by itself changed their energies by up to 0.01 eV. DD-RSH-CAM wasn't run in that cell, and its energies at those charges are given the same changes. Any other charge takes the change of the nearest one that was repeated.", "The defect is neutral at every Fermi level, with no level found in the gap. No positive state was found to be stable in the gap. No negative state was found to be stable in the gap.", "Counting from the valence-band top, the study from r²SCAN's energies, in HSE06's gap of 1.5 eV, has no level in the gap.", "At a charge of 0, it has 4 As at 2.58 Å, where Ga had 4 As at 2.46 Å.", "The defect's own relaxation in DD-RSH-CAM gained 0.00 eV at 0."]}, "run_times": ["HSE06 single point, with a search for lower states, in our DFT code (64 atoms): 180 s on 8 vCPUs (AMD EPYC).", "HSE06 relaxation, with a search for lower states, in our DFT code, 2 runs (64 atoms): 117 to 271 s each on 8 vCPUs (AMD EPYC).", "HSE06 band edges of the host in our DFT code, 2 runs (16 atoms): 17 to 40 s each on 16 vCPUs (AMD EPYC, Intel Xeon).", "HSE06 relaxation of the host's own cell in our DFT code (16 atoms): 37 s on 16 vCPUs (Intel Xeon).", "DD-RSH-CAM single point, with a search for lower states, in our DFT code (64 atoms): 259 s on 8 vCPUs (AMD EPYC).", "DD-RSH-CAM relaxation, with a search for lower states, in our DFT code, 2 runs (64 atoms): 169 to 761 s each on 8 vCPUs (AMD EPYC, Intel Xeon).", "DD-RSH-CAM band edges of the host in our DFT code (16 atoms): 20 s on 16 vCPUs (AMD EPYC).", "DD-RSH-CAM relaxation of the host's own cell in our DFT code (16 atoms): 61 s on 8 vCPUs (AMD EPYC).", "DD-RSH-CAM band edges of the host in our DFT code (16 atoms): 48 s on 8 vCPUs (AMD EPYC).", "HSE06 single point of a reference in our DFT code, 2 runs (1 to 4 atoms): 15 to 23 s each on 8 vCPUs (AMD EPYC).", "r²SCAN single point, with a search for lower states, in our DFT code, 2 runs (64 atoms): 52 to 54 s each on 8 vCPUs (AMD EPYC).", "r²SCAN single point of a reference in our DFT code, 2 runs (1 to 4 atoms): 3 to 4 s each on 8 vCPUs (AMD EPYC)."]}